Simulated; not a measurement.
{"step": "SiH2Cl* → SiH2* + Cl*", "face": "C49-TiSi₂(021)", "about": "Part of a network of reactions for the thermal atomic layer deposition of TiSi2 on itself. The slab was cut from the crystal at rev-vdW-DF2's lattice (a = 3.537, b = 13.585, c = 3.572 Å), and is 8.6 Å thick, with its lowest 56% of atoms held and Si outermost. In rev-vdW-DF2 it had the lowest surface energy, by only 0.1%, of 34 endings of 9 low-index faces that aren't polar, each in its smallest cell, at chemical potentials midway between those of the film's equilibria with its two neighbouring solids. In rev-vdW-DF2's tests of this slab with Cl, CO and an adatom, a finer k-mesh than the energies' moved an energy of adsorption by up to 0.010 eV (0.7%), a wider cell (where the site was the same) by 0.01 eV (0.8%), and more held layers by 0.04 eV (3.3%), where the percentages are of those energies' mean size. By rev-vdW-DF2's static energies this ending would take up more Si even at the film's Si-poor limit, so a lone fragment here binds to a face that would probably be partly covered. The solid TiSi2 of a cycle's reactions is the usual form, against which this one's static energy is -0.015 eV an atom in rev-vdW-DF2. The film is taken to be this form of the crystal, though it may grow in another, or be amorphous.", "method": "Plane-wave PAW DFT in our DFT code. rev-vdW-DF2 made the structures and vibrations, from starts that learned potentials proposed, and r²SCAN+rVV10, optB88-vdW and RPBE are single points on those structures. optB88-vdW is close kin to rev-vdW-DF2, so their agreement shows little, and RPBE has no dispersion, so it binds large fragments too weakly. A star marks what is adsorbed. Each fragment is alone in its cell on a clean face, where a film that grows is crowded and rough. Energies are electronic, with no zero-point energy unless they say so. The slab is Ti30Si60, with its lowest 50 atoms held, in a cell of 1.36 nm² by 25 Å, with a dipole correction. Its k-mesh is 2×2 shifted for structures and 3×3 for energies, which are extrapolated from a Gaussian smearing of 0.2 eV. Each energy had a search for lower electronic states. rev-vdW-DF2's also tested for a magnet, and the other methods have spin only where it found one. Wavenumbers are with the slab held still, so by the reduced mass the stretch of a bond to one of its atoms is too low, by up to about half where that atom is much the lighter. Reactants and products are each at their lowest found, and apart, from runs that aren't among those timed here. Atoms count as bonded within 1.22 times the sum of their covalent radii plus 0.1 Å, and hollows of different stacking aren't told apart.", "search": "The learned potential PET-MAD began 18 scans and 40 guesses with the bonds half made, and refined the lowest, which it also tried at 24 other places. Another learned potential climbed from 32 copies of the lowest tops. DFT tried 3 of the lowest paths, and a lower one may exist. Moves between sites and conformers are taken to be faster than the step. One calculator jumped between all these structures, which is the likely cause of any warning on its trajectory's energy.", "known_errors": ["Against 15 barriers of small molecules on Ru, Rh, Ir and NiAl, derived from measurements (three are those of functionals that match molecular beams, one of them RPBE), the mean absolute error was 0.41 eV (46% of the mean size) in rev-vdW-DF2, 0.50 (55%) in r²SCAN+rVV10, 0.35 (39%) in optB88-vdW and 0.16 (18%) in RPBE. On average rev-vdW-DF2 put the 7 from the gas 0.56 eV (77%) too low, the 5 splittings on the surface 0.29 eV (31%) too low and the 3 recombinations 0.28 eV (22%) too high. In rev-vdW-DF2, 29 differences between them of over 0.2 eV (0.87 on average) were 58% off, and 86% had the right sign. So rev-vdW-DF2 missed our pass mark (0.2 eV and 25%, with differences under 50% off and 85% right in sign). RPBE met it. Trends between faces are barely tested. No measured case had a halogen, a precursor or a large ligand, or was on Mo or a silicide.", "A random 162 steps were searched again on PET-MAD alone, about three times as hard and from another seed. In rev-vdW-DF2 its top was over 0.1 eV lower (about 14% of a typical barrier) in 24, and that much higher in 11. Only 10 of the lower ones were converged saddles that lead to the products, and those were at most 0.5 eV lower.", "As a test of the program alone, VASP made r²SCAN+rVV10 single points on the same structures for 1099 steps of smaller fragments without spin. Its barriers differed from our DFT code's by a mean 0.004 eV (0.6% of their mean size), and by at most 0.03."], "outcome": "The top is a saddle that was converged on DFT's forces, with a negative curvature along its mode. DFT relaxations from its two sides gave the structures before and after it. Those could stop at 0.05 eV/Å, so either may be a shelf and no true minimum.", "top_above_the_reactants_eV": {"rev-vdW-DF2": 0.57, "r²SCAN+rVV10": 0.63, "optB88-vdW": 0.64, "RPBE": 0.81, "range": "0.24 eV, 36% of their mean size (0.07 eV without RPBE)"}, "reaction_energy_eV": {"rev-vdW-DF2": -0.33, "r²SCAN+rVV10": -0.45, "optB88-vdW": -0.24, "RPBE": -0.11, "range": "0.34 eV, 120% of their mean size (0.21 eV without RPBE)", "signs": "agree"}, "rates": {"about": "By transition-state theory, at kT/h over the highest in free energy of the top and the two sides, with no tunnelling, diffusion or count of equivalent paths. Where two fragments meet, a constant is per site, and is to be multiplied by both coverages. The adsorbate's atoms vibrate harmonically on a rigid slab, with imaginary modes and those under 50 cm⁻¹ raised to that, which understates the entropy of what is loosely bound.", "°C": [200, 300, 400], "forward": {"rev-vdW-DF2_zero_point_change_to_the_top_eV": -0.04, "rev-vdW-DF2_prefactor_over_the_top_at_300_°C_per_s": "1.3e+12", "log10_rate_constant_per_s": {"rev-vdW-DF2": [6.4, 7.4, 8.2], "r²SCAN+rVV10": [5.8, 6.9, 7.7], "optB88-vdW": [5.7, 6.9, 7.7], "RPBE": [3.8, 5.3, 6.3], "range": [2.6, 2.1, 1.9], "range_without_RPBE": [0.7, 0.5, 0.5]}}, "backward": {"rev-vdW-DF2_zero_point_change_to_the_top_eV": -0.01, "rev-vdW-DF2_prefactor_over_the_top_at_300_°C_per_s": "5.0e+12", "log10_rate_constant_per_s": {"rev-vdW-DF2": [3.1, 4.8, 6.0], "r²SCAN+rVV10": [1.3, 3.3, 4.7], "optB88-vdW": [3.3, 5.0, 6.1], "RPBE": [2.9, 4.6, 5.8], "range": [2.0, 1.7, 1.4], "range_without_RPBE": [2.0, 1.7, 1.4]}}}, "in_rev-vdW-DF2": {"apart": {"SiH2Cl*": "Si to 1 Si and 1 Ti; H to 1 Ti", "Cl*": "Cl to 1 Si and 1 Ti", "SiH2*": "Si to 2 Si and 2 Ti; H to 1 Ti"}, "along_the_path": {"before": {"eV_against_the_top_on_the_structures_mesh": -0.04, "parting_Si1–Cl4_Å": 2.35, "bonded": "Si to 2 Si and 1 Ti; H to 1 Ti; Cl to 1 Ti"}, "top": {"eV_against_the_top_on_the_structures_mesh": 0.0, "parting_Si1–Cl4_Å": 2.75, "bonded": "Si to 2 Si and 1 Ti; H to 1 Ti; Cl to 1 Si and 1 Ti"}, "after": {"eV_against_the_top_on_the_structures_mesh": -0.88, "parting_Si1–Cl4_Å": 4.63, "bonded": "Si to 2 Si and 2 Ti; H to 1 Ti; Cl to 1 Si and 1 Ti"}}, "at_the_top": {"bonds_to_the_slab_Å": {"Si1–Si(s)": [2.3, 2.33], "Si1–Ti(s)": [2.68], "H2–Ti(s)": [1.89], "Cl4–Si(s)": [2.49], "Cl4–Ti(s)": [2.77]}, "own_bonds_Å": {"Si1–H2": 1.62, "Si1–H3": 1.49}, "bader_charge_e": -0.68, "bader_charges_e": {"Si1": 1.15, "H2": -0.61, "H3": -0.58, "Cl4": -0.64}, "work_function_eV": {"clean": 4.95, "with_it": 4.84}, "d_band_centre_of_the_bonded_atoms_when_clean_eV": 1.01, "largest_move_of_a_slab_atom_Å": 0.27, "wavenumbers_cm-1": "45i 106 128 184 273 327 502 537 560 1265 1428 2138", "structure_Å": "Si1 0.00 0.00 1.04; H2 -1.27 0.93 0.64; H3 -0.05 0.29 2.50; Cl4 2.34 -1.40 1.40; Ti(s) -1.25 0.67 -1.24; Si(s) 1.49 1.07 -0.34; Si(s) -1.01 -1.91 0.15; Ti(s) 1.51 -1.71 -1.21; Si(s) 4.17 -1.53 -0.29"}}, "run_times": ["a search for a fragment's poses with the learned potential PET-MAD (94 atoms): 335 s on 16 vCPUs (Intel Xeon).", "a search for a step's saddles with the learned potential PET-MAD (94 atoms): 1,268 s on 16 vCPUs (Intel Xeon).", "rev-vdW-DF2 search for a saddle and its ends in our DFT code, with the learned potential PET-MAD choosing the steps, 5 runs (94 atoms): 426 to 2,129 s each on 16 vCPUs (AMD EPYC, Intel Xeon).", "rev-vdW-DF2 relaxation of a slab in our DFT code (90 atoms): 52 s on 16 vCPUs (Intel Xeon).", "rev-vdW-DF2 single point on a slab in our DFT code, with a search for lower electronic states, 3 runs (90 to 94 atoms): 31 to 283 s each on 16 vCPUs (AMD EPYC, Intel Xeon).", "r²SCAN+rVV10 single point on a slab in our DFT code, with a search for lower electronic states, 2 runs (90 to 94 atoms): 119 to 134 s each on 16 vCPUs (AMD EPYC).", "optB88-vdW single point on a slab in our DFT code, with a search for lower electronic states, 2 runs (90 to 94 atoms): 33 to 112 s each on 16 vCPUs (AMD EPYC, Intel Xeon).", "RPBE single point on a slab in our DFT code, with a search for lower electronic states, 2 runs (90 to 94 atoms): 44 to 120 s each on 16 vCPUs (AMD EPYC, Intel Xeon).", "searches for saddles and their ends with a learned potential, and not DFT (94 atoms): 18 s on one shared H100.", "rev-vdW-DF2 force constants of an adsorbate by finite differences in our DFT code (94 atoms): 448 s on 16 vCPUs (Intel Xeon)."]}